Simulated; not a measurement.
{"formula": "SrCd(SO4)2", "space_group": "P-3", "property": "spin–orbit splittings at the band edges", "method": {"name": "r²SCAN with spin–orbit coupling", "program": "dft", "known_error": "In our tests on 11 semiconductors with no atom heavier than tellurium, r²SCAN's split-off energies were typically 5% under the measured ones (in Carrier and Wei, arXiv:cond-mat/0403409), while its gaps are usually too narrow, and its spin splittings have had only one test against measurement (Sakano et al., arXiv:1205.3005)."}, "notes": ["The bands, and so the gap, were made self-consistent with spin–orbit coupling, with no atom moved.", "The crystal has an inversion, which with time reversal keeps every level twofold, so no band's spins are split.", "The remaining notes are on the crystal's structure and ground state.", "The gap in r²SCAN is typically 20 to 30% too narrow, by our tests."], "values": {"r²SCAN_gap_without_the_coupling_eV": 5.14, "r²SCAN_gap_with_the_coupling_eV": 5.13, "valence_top_at": "A", "conduction_bottom_at": "Γ", "valence_spin_splitting_meV": 0, "valence_spin_splitting_coefficient_α_eV_Å": 0, "conduction_spin_splitting_meV": 0, "conduction_spin_splitting_coefficient_α_eV_Å": 0}, "structure": {"cell": {"a": 5.024, "c": 7.526}, "sites": [["Sr", "1a", 0, 0, 0], ["Cd", "1b", 0, 0, 0.5], ["S", "2d", "1/3", "2/3", 0.2299], ["O", "2d", "1/3", "2/3", 0.0337], ["O", "6g", 0.089, 0.3615, 0.2919]], "relaxed_in": "r²SCAN", "starting_structure": "a calculated one from the Alexandria database"}, "ground_state": {"method": "r²SCAN", "program": "dft", "energy_above_hull_meV_per_atom": 35, "magnetic_order": "none"}, "notes_on_the_results": {"notes": ["Without the coupling, neither edge is a threefold level that lies clear of the other bands, so no split-off energy is given."]}, "run_times": {"this_property": ["r²SCAN+SOC single point with band energies (12 atoms, 75 k-points, with a search for the band edges over many further k-points): 7 s on 16 vCPUs (Intel Xeon)."]}}